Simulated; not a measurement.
{"formula": "Ti2InN", "space_group": "P6_3/mmc", "property": "thermal expansion", "method": {"name": "the quasi-harmonic approximation to first order (Grüneisen's relation), by finite displacements in r²SCAN", "program": "The DFT code for the forces and stresses, with our own scripts for the phonons and their sums", "known_error": "In our test of r²SCAN on 24 metals, mostly elements, the mean coefficient near 300 K was typically 10% from the measured one, and nine in ten were within 27%, while along an axis r²SCAN and PBEsol differed by up to 7 × 10⁻⁶/K in seven metals, and by 17 in a layered one."}, "notes": ["The phonons are frozen waves at 2 special wavevectors, in supercells of up to 32 atoms, with the crystal pulled and pushed by up to 0.8%.", "The modes and the stiffness are kept as at 0 K, so above 300 K a real crystal's coefficient usually rises further than these do.", "The full quasi-harmonic approximation, which lets the crystal soften as it swells, is no surer than the first order. Here the full approximation takes each frequency as a straight line in the strain. In our test on seven cubic crystals, a fifth to a third of its rise over the first-order value came from that simplification.", "In our test, a finer set of wavevectors typically moved the Grüneisen parameter of a group of modes by under 0.1, but by up to 0.4, and its mean frequency by up to 6%.", "The listed modes are at the volume of 0 K, and their Grüneisen parameters are for pressure from all sides. A single mode's is less sure than a group's, above all at a low frequency.", "In a metal the axes are much less sure than their mean.", "Left out are defects, melting and other changes of phase, and any anharmonicity beyond the modes' shift with strain.", "A mean coefficient is over the directions, and at one temperature unless a range is named. The bulk moduli are Reuss's bound. Those at 0 and 300 K are the static lattice's at those temperatures' volumes, so they have only the softening that comes from swelling. The modes are grouped by frequency, and their Grüneisen parameters are weighted by heat capacity. Those, the thermal pressures and any compliances are at the volume of 0 K with zero-point motion, and the mean coefficient is the thermal pressure over three times the modulus there.", "Wavevectors q are in the reciprocal axes of the conventional cell."], "structure": {"cell": {"a": 3.068, "c": 14.036}, "sites": [["Ti", "4f", "1/3", "2/3", 0.5797], ["In", "2c", "1/3", "2/3", 0.25], ["N", "2a", 0, 0, 0]], "relaxed_in": "r²SCAN", "starting_structure": "a calculated one from the Materials Project"}, "values": {"mean_linear_expansion_at_300_K_1e-6_per_K": 9.1, "expansion_by_axis_at_300_K_1e-6_per_K": {"a": 11.8, "b": 11.8, "c": 3.8}, "thermal_pressure_by_axis_at_300_K_MPa_per_K": {"a": 4.1, "b": 4.1, "c": 3.4}, "compliances_at_0_K_per_TPa": {"S11 + S12": 4.27, "S13": -1.71, "S33": 5.25}, "mean_linear_expansion_by_temperature_1e-6_per_K": {"100 K": 4.5, "200 K": 7.7, "300 K": 9.1, "400 K": 9.8, "500 K": 10.2, "700 K": 10.7, "1000 K": 11.1, "1300 K": 11.4}, "mean_linear_expansion_from_300_to_1000_K_1e-6_per_K": 10.5, "fully_quasi_harmonic_expansion_at_300_K_1e-6_per_K": 9.6, "electrons_part_of_expansion_1e-6_per_K": 0.2, "mean_gruneisen_parameter_at_300_K": 1.62, "mean_frequency_by_third_of_the_modes_cm-1": {"lowest": 133, "middle": 246, "highest": 488}, "gruneisen_parameter_by_third_of_the_modes": {"lowest": 1.7, "middle": 1.6, "highest": 1.5}, "part_of_mean_expansion_by_third_of_the_modes_1e-6_per_K": {"lowest": 3.6, "middle": 3.2, "highest": 2.1}, "thermal_pressure_at_300_K_MPa_per_K": 3.9, "zero_point_swelling_percent_of_volume": 0.62, "volume_at_300_K_Å3_per_atom": 14.46, "density_at_300_K_g_per_cm3": 6.45, "static_bulk_modulus_GPa": 149, "bulk_modulus_at_0_K_GPa": 144, "bulk_modulus_at_300_K_GPa": 140, "heat_capacity_at_constant_pressure_at_300_K_J_per_K_mol_atoms": 21.5, "specific_heat_at_300_K_J_per_g_K": 0.382, "electrons_part_of_heat_capacity_J_per_K_mol_atoms": 0.4, "calculated_wavevectors": [{"at": "q = (1/4, 0, 1/2)", "percent_of_zone": 50.0, "modes_as_cm-1_and_gruneisen_parameter": [[79, 1.8], [79, 1.8], [109, 1.5], [109, 1.5], [127, 1.7], [127, 1.7], [166, 1.7], [166, 1.7], [190, 1.63], [190, 1.63], [212, 2.05], [212, 2.05], [231, 1.43], [231, 1.43], [252, 1.59], [252, 1.59], [322, 1.68], [322, 1.68], [506, 1.15], [506, 1.15], [555, 1.42], [555, 1.42], [568, 1.44], [568, 1.44]]}, {"at": "q = (1/4, 1/4, 1/2)", "percent_of_zone": 50.0, "modes_as_cm-1_and_gruneisen_parameter": [[115, 1.7], [115, 1.7], [128, 1.7], [128, 1.7], [146, 1.8], [146, 1.8], [227, 1.93], [227, 1.93], [234, 1.93], [234, 1.93], [239, 1.14], [239, 1.14], [282, 1.44], [282, 1.44], [288, 1.3], [288, 1.3], [317, 1.57], [317, 1.57], [506, 1.24], [506, 1.24], [560, 1.62], [560, 1.62], [572, 1.46], [572, 1.46]]}]}, "measured": ["Measured: density 6.54 g/cm³ (theoretical density from lattice parameters).", "Measured: density 6.54 g/cm³ (hexagonal, X-ray density)."], "ground_state": {"method": "r²SCAN", "program": "dft", "energy_above_hull_meV_per_atom": 0, "magnetic_order": "none"}, "notes_on_the_results": {"notes": ["The wavevectors were chosen by the learned potentials PET-OMAD and PET-MAD, which give 8.9 and 8.3 × 10⁻⁶/K for the mean coefficient, on structures that the potentials relaxed and DFT didn't. In our tests such a set typically missed a denser one's mean coefficient by 1%, and one time in ten by 4%, and an axis by three times as much.", "No mode at these wavevectors has a negative Grüneisen parameter.", "In DFT the crystal has no imaginary mode at the wavevectors that were calculated for these numbers, near the volume that zero-point motion gives it. The electrons are smeared by 0.25 eV, which can hide an instability that comes from states near the Fermi level. The crystal is stable throughout the zone in the learned potentials PET-OMAD, PET-MAD and PET-OMat, on structures that the potentials relaxed and DFT didn't.", "A separate calculation of its harmonic spectrum, by frozen waves, found no imaginary mode at its own wavevectors."]}, "run_times": {"this_property": ["The learned potential PET-OMAD, relaxation, and quasi-harmonic phonons in supercells (8-atom unit cell): 2.5 min on 4 vCPUs (AMD EPYC).", "The learned potential PET-MAD, relaxation, and quasi-harmonic phonons in supercells (8-atom unit cell): 2.6 min on 4 vCPUs (AMD EPYC).", "The learned potential PET-OMat, relaxation, and quasi-harmonic phonons in supercells (8-atom unit cell): 2.4 min on 4 vCPUs (AMD EPYC).", "r²SCAN single point, 12 runs (8 atoms, 1,024 k-points): 14 to 21 s each on 4 vCPUs (AMD EPYC), summing to 3.4 min.", "r²SCAN single point, 28 runs (32 atoms): from 40 s to 66 s (both of those: 72 k-points) on 16 vCPUs (AMD EPYC), summing to 24 min.", "Together these used 7.2 vCPU-hours."]}}